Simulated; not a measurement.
{"formula": "HfZr5N3", "space_group": "Cmmm", "property": "surface energy and work function", "of": {"face": "(1 3 0)", "termination": "half a plane of N, with HfZr2 at 1.10 Å beneath it as cut"}, "method": {"name": "r²SCAN on a slab", "program": "dft", "known_error": "In our r²SCAN tests, work functions were 0.2 eV too low on average and up to 0.7 (37 faces of 16 crystals), and five elements' mean surface energies within 21% of measurement; compounds' are untested."}, "notes": ["The surface stress is rough: in our test on one face of a metal, it went from 0.8 to 1.9 N/m with the mesh and the thickness.", "The cut leaves half of one plane on each side, and a face that ends in a whole plane can have very different values.", "The cut breaks 16.9 Zr–Zr (3.10 to 3.20 Å), 13.1 Zr–N (2.26 to 2.29 Å), 11.2 Hf–Zr (3.10 to 3.21 Å) and 3.7 Hf–N (2.24 Å) bonds per nm², for the two new faces together.", "The slab is bare and stoichiometric. A learned potential (PET-OMat) chose its cut and starting positions, from which r²SCAN relaxed it. A reconstruction may have been missed, and no other thickness was tried.", "The values leave out spin–orbit coupling."], "caution": "Some of these results are doubtful; see the notes after them.", "values": {"surface_energy_J_per_m2": 2.35, "work_function_eV": 3.62, "tensile_surface_stress_averaged_over_directions_N_per_m": 1.8, "outer_atoms_move_out_from_slab_middle_A": {"N": {"least": -1.12, "greatest": -0.55}}}, "structure": {"cell": {"a": 7.662, "b": 22.836, "c": 3.294}, "sites": [["Hf", "4i", 0, 0.0984, 0], ["Zr", "4h", 0.2039, 0, 0.5], ["Zr", "4i", 0, 0.2341, 0], ["Zr", "4i", 0, 0.4321, 0], ["Zr", "8q", 0.2038, 0.3336, 0.5], ["N", "2a", 0, 0, 0], ["N", "2c", 0.5, 0, 0.5], ["N", "4i", 0, 0.333, 0], ["N", "4j", 0, 0.1646, 0.5]], "relaxed_in": "r²SCAN", "starting_structure": "a calculated one from the Alexandria database", "slab": {"atoms": 72, "thickness_A": 10.8, "surface_cell": {"a": 6.59, "b": 16.2, "gamma": 90.0}}}, "ground_state": {"method": "r²SCAN", "program": "dft", "energy_above_hull_meV_per_atom": 2, "magnetic_order": "none"}, "notes_on_the_results": {"notes": ["Relaxing moves N atoms by up to 1.3 Å, so the values are of a face that has rearranged, and may no longer end as it was cut.", "Another cut of this face gives 2.67 J/m², as the mean of its two sides."]}, "run_times": {"this_property": ["The learned potential PET-OMat, first guess at the structure, which DFT may not use (18 atoms): 13 s on 4 vCPUs (AMD EPYC).", "The learned potential PET-OMat, screening and relaxations of candidate slabs, 4 runs: from 25 s (at most 112 atoms, 1 face) to 5.3 min (at most 112 atoms, 14 faces) on 16 vCPUs, summing to 9.2 min.", "r²SCAN relaxation in a fixed cell, 4 runs (cell with vacuum): from 16 s (18 atoms, 55 k-points, 6 steps) to 2.6 min (72 atoms, 18 k-points, 8 steps) on 16 vCPUs (AMD EPYC), summing to 6.7 min.", "r²SCAN relaxation in a fixed cell (36 atoms, 33 k-points, cell with vacuum, 8 steps): 6 s on one H100 GPU.", "r²SCAN single point, 6 runs: from 24 s (18 atoms, 136 k-points, cell with vacuum) to 2.3 min (72 atoms, 36 k-points, cell with vacuum) on 16 vCPUs (AMD EPYC), summing to 7.5 min.", "r²SCAN single point, 4 runs: from 2.7 min (18 atoms, 765 k-points) to 7.2 min (36 atoms, 459 k-points) on 4 vCPUs (Intel Xeon), summing to 16 min.", "Together these used 7.3 vCPU-hours and 6 s of an H100.", "These runs were for 5 cuts of its faces together."]}}